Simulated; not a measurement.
{"formula": "Re4Si7", "space_group": "Cm", "property": "relaxed structure and ground state", "method": {"name": "rev-vdW-DF2", "program": "VASP 6.6.1", "in_general": "The crystal is relaxed with density functional theory in VASP, a plane-wave PAW code, using rev-vdW-DF2, a nonlocal van der Waals functional, with spin. DFT starts from a learned potential's guess (PET-MAD or PET-OMat) where that lies near the starting structure, and from the starting structure too where the guess goes far. A few collinear magnetic orders are tried wherever a moment survives, and the relaxation keeps the starting symmetry unless such an order lowers it. All this is at 0 K, for perfectly ordered crystals, without zero-point energy, spin–orbit coupling or a Hubbard U. VASP gives the energies, forces and stresses, and our own optimiser moves the atoms and the cell, with the stress corrected for the finite cutoff.", "caveats": ["The semiconductor called ReSi₂ lacks an eighth of that Si. This is Re₄Si₇, with those vacancies ordered."]}, "structure": {"cell": {"a": 23.237, "b": 3.154, "c": 8.324, "beta": 92.85}, "sites": [["Re", "2a", 0, 0, 0], ["Re", "2a", 0.116, 0, 0.8601], ["Re", "2a", 0.2455, 0, 0.7413], ["Re", "2a", 0.3711, 0, 0.6076], ["Re", "2a", 0.4968, 0, 0.4786], ["Re", "2a", 0.6219, 0, 0.3703], ["Re", "2a", 0.7458, 0, 0.2575], ["Re", "2a", 0.8703, 0, 0.1146], ["Si", "2a", 0.038, 0, 0.2845], ["Si", "2a", 0.0776, 0, 0.5749], ["Si", "2a", 0.1745, 0, 0.1237], ["Si", "2a", 0.2029, 0, 0.4508], ["Si", "2a", 0.3283, 0, 0.3125], ["Si", "2a", 0.3424, 0, 0.8923], ["Si", "2a", 0.4524, 0, 0.1841], ["Si", "2a", 0.5297, 0, 0.7792], ["Si", "2a", 0.5826, 0, 0.0742], ["Si", "2a", 0.6635, 0, 0.6783], ["Si", "2a", 0.7608, 0, 0.9715], ["Si", "2a", 0.7895, 0, 0.5473], ["Si", "2a", 0.9155, 0, 0.4158], ["Si", "2a", 0.9245, 0, 0.7917]], "relaxed_in": "rev-vdW-DF2", "starting_structure": "a calculated one from the Materials Project", "before_relaxation": {"space_group": "Cm", "cell": {"a": 23.299, "b": 3.159, "c": 8.344, "beta": 92.85}, "sites": [["Re", "2a", 0, 0, 0], ["Re", "2a", 0.1162, 0, 0.8603], ["Re", "2a", 0.2461, 0, 0.7404], ["Re", "2a", 0.3714, 0, 0.6063], ["Re", "2a", 0.4967, 0, 0.479], ["Re", "2a", 0.6219, 0, 0.3702], ["Re", "2a", 0.746, 0, 0.2569], ["Re", "2a", 0.8705, 0, 0.114], ["Si", "2a", 0.0378, 0, 0.2848], ["Si", "2a", 0.0777, 0, 0.5751], ["Si", "2a", 0.1742, 0, 0.1253], ["Si", "2a", 0.2032, 0, 0.4507], ["Si", "2a", 0.3285, 0, 0.3119], ["Si", "2a", 0.3433, 0, 0.8905], ["Si", "2a", 0.4525, 0, 0.1844], ["Si", "2a", 0.5306, 0, 0.7798], ["Si", "2a", 0.5824, 0, 0.0745], ["Si", "2a", 0.6639, 0, 0.6784], ["Si", "2a", 0.7619, 0, 0.9712], ["Si", "2a", 0.7896, 0, 0.5455], ["Si", "2a", 0.9153, 0, 0.4139], ["Si", "2a", 0.9261, 0, 0.7871]]}}, "values": {"volume_Å3_per_atom": 13.85, "density_g_per_cm3": 10.26, "formation_energy_eV_per_atom": -0.382, "band_gap_eV": 0.0, "magnetic_order": "none"}, "notes_on_the_results": {"notes": ["Relaxed Re₄Si₇: space group Cm, 22 atoms in the primitive cell, 13.85 Å³ per atom, 10.26 g/cm³", "Neighbours: Re1, Re3, Re4 and Re7 have 8 Si at 2.40 to 2.60 Å and 4 Re at 2.99 to 3.21 Å. Re2 and Re5 have 8 Si at 2.48 to 2.61 Å and 4 Re at 2.99 to 3.21 Å. Re6 has 10 Si at 2.52 to 2.91 Å and 4 Re (1 at 3.07, 1 at 3.09 and 2 at 3.15 Å). Re8 has 9 Si at 2.49 to 3.03 Å and 4 Re (2 at 3.15, 1 at 3.18 and 1 at 3.21 Å). Si1, Si4 and Si9 have 5 Re at 2.48 to 2.59 Å and 5 Si at 2.54 to 2.77 Å. Si2 has 5 Re (1 at 2.49, 2 at 2.55 and 2 at 2.57 Å) and 5 Si (1 at 2.54, 2 at 2.61 and 2 at 2.65 Å). Si3 has 5 Re (2 at 2.51, 1 at 2.52 and 2 at 2.91 Å) and 5 Si (2 at 2.67, 1 at 2.77 and 2 at 2.89 Å). Si5, Si7, Si10, Si12 and Si13 have 5 Re at 2.48 to 2.69 Å and 4 Si at 2.64 to 2.70 Å. Si6 has 4 Re (3 at 2.49 and 1 at 2.52 Å) and 4 Si (2 at 2.58 and 2 at 2.64 Å). Si8 has 5 Re (2 at 2.54, 1 at 2.58 and 2 at 2.61 Å) and 5 Si (2 at 2.61, 1 at 2.69 and 2 at 2.91 Å). Si11 has 4 Re (1 at 2.42, 2 at 2.49 and 1 at 2.76 Å) and 4 Si (2 at 2.58 and 2 at 2.89 Å). Si14 has 4 Re (1 at 2.40, 2 at 2.49 and 1 at 3.03 Å) and 4 Si (2 at 2.64 and 2 at 2.91 Å).", "Formation energy: −0.382 eV per atom, from hcp Re (space group P6_3/mmc) and Si (space group Fd-3m).", "Magnetism: no moments. No lower state came from starting with parallel spins.", "Band gap (rev-vdW-DF2): none, as the valence and conduction bands overlap, by at least 0.14 eV. The density of states at the Fermi level, averaged over about 0.1 eV, is 0.05 per eV per atom."]}, "run_times": {"this_calculation": ["The learned potential PET-MAD, first guess at the structure, which DFT may not use (22 atoms): 14 s on 4 vCPUs (AMD EPYC).", "VASP, rev-vdW-DF2 single point, 4 runs (22 atoms): from 56 s (80 k-points, light settings) to 2.9 min (225 k-points) on 32 vCPUs, summing to 6.6 min.", "The learned potential PET-OMat, finite-difference Hessian to precondition DFT's relaxation (22 atoms): 13 s on 4 vCPUs (AMD EPYC).", "VASP, rev-vdW-DF2 relaxation (22 atoms, 60 k-points, 4 steps): 3.7 min on 32 vCPUs (AMD EPYC).", "VASP, rev-vdW-DF2 single point with band energies (22 atoms, 225 k-points, bands at 597 k-points): 11 min on 32 vCPUs (AMD EPYC).", "Together these used 11 vCPU-hours."]}}